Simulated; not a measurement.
{"formula": "Ra2PmRuO6", "space_group": "Fm-3m", "property": "magnetic ground state among collinear orders", "method": {"name": "r²SCAN", "program": "our DFT code", "known_error": "On insulators without a U in our tests, it told rightly whether a magnet has a net moment or is an antiferromagnet in 124 of 135, missed measured ordered moments by 0.4 μB on average, and gave an order to 9 of 22 that really have none."}, "notes": ["The moments are spins alone, and a site's is that within a sphere whose radius is about 0.4 of its atom's shortest bond. That holds only a third to three quarters of a 4d or 5d ion's spin.", "The values with spin–orbit coupling rest on a further run, with no atom moved and the spins started along c. All the others leave it out. That run, and the one without it on the same k-points, are VASP's in r²SCAN, since our DFT code can't add it with our PAW files that hold 4f electrons in the core. VASP's hold them there too.", "Nearly all the compounds of Ra from which the hull is built are copies of like elements' compounds, so a missing competing phase is likelier than usual.", "Pm is calculated as trivalent, with its 4f electrons held in the core, so their moment and levels are left out. Its PAW file is pslibrary's, regenerated with an added f projector that was set by agreement with VASP.", "The ground state's values with spin–orbit coupling are our DFT code's without it, plus the changes that VASP finds in r²SCAN, since our DFT code can't add it with our PAW files that hold 4f electrons in the core.", "The magnetic orders were compared without spin–orbit coupling, which is strong on Ru, and can change which is lowest."], "caution": "Some of these results are doubtful; see the notes after them.", "values": {"magnetic_order_without_4f_moments": "antiferromagnetic", "kind_of_order_is_decided_in_this_method": true, "net_moment_without_4f_moments_μB_per_formula_unit": 0.0, "site_moments_without_4f_moments_μB": {"Ru": [1.59, -1.59], "O": [0.1, -0.1]}, "with_spin_orbit": {"sizes_of_spin_moments_without_4f_moments_μB": {"Ru": 1.58}}, "without_it_on_the_same_k_points": {"sizes_of_spin_moments_without_4f_moments_μB": {"Ru": 1.59}}, "list_of_orders": [{"order": "the ground state's order (spins opposed in 2/3 of the Ru–Ru pairs at 6.05 Å)", "energy_meV_per_magnetic_atom": -43}, {"order": "spins opposed in half of the Ru–Ru pairs at 6.05 Å", "energy_meV_per_magnetic_atom": -35}, {"order": "parallel spins", "energy_meV_per_magnetic_atom": 0}, {"order": "no moments", "energy_meV_per_magnetic_atom": 954}]}, "structure": {"cell": {"a": 8.557}, "sites": [["Ra", "8c", 0.25, 0.25, 0.25], ["Pm", "4a", 0, 0, 0], ["Ru", "4b", 0.5, 0.5, 0.5], ["O", "24e", 0.2704, 0, 0]], "relaxed_in": "r²SCAN", "starting_structure": "a calculated one, made by putting other elements into a structure from the Materials Project or the Crystallography Open Database, with its cell estimated from like compounds, by learned potentials and a fit to DFT's volumes"}, "ground_state": {"method": "r²SCAN", "program": "our DFT code", "energy_above_hull_meV_per_atom": 0}, "notes_on_the_results": {"notes": ["By their coarse meshes of k-points, the list's energies can be several meV off.", "The crystal's relaxation began in space group R-3 with 10 atoms in the primitive cell, and ended within 0.03 Å of the higher symmetry of space group Fm-3m.", "Spins are opposed in 2/3 of the Ru–Ru pairs at 6.05 Å and in none at 8.56 Å. The spins form alternating (100) layers, 4.3 Å apart. With its spins parallel, the net moment is 3.00 μB per formula unit, which counts the spin outside the spheres too.", "This is the lowest state found from four collinear starts. The list's distances and energies, per Ru, are from rougher runs with fewer k-points, on the structure relaxed from parallel spins. With the two compared states relaxed and with the full k-points, this state lies 43 meV per Ru below parallel spins. In the list, the state at +954 is a metal.", "Without a U, the gap in r²SCAN of a compound with moments on an open d shell can be several times too narrow."]}}